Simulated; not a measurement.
{"formula": "LaAu4Zn9", "space_group": "I4/mcm", "property": "electric field gradients and quadrupole couplings", "method": {"name": "r²SCAN", "program": "dft", "known_error": "These runs use's own PAW data, which differ from the ground state's."}, "notes": ["The gradients are for atoms at rest. Vzz is the tensor's principal value of largest size. A coupling is the size of eQVzz/h, for the isotope's tabulated quadrupole moment Q (Stone, IAEA, INDC(NDS)-0833, 2021). A site's number counts its element's sites in the structure's order.", "Spin–orbit coupling is left out, which can move the gradients at and beside Au. In our tests it moved some heavy elements' by next to nothing, and Bi's in Bi₂Se₃ by over half."], "caution": "Some of these results are doubtful; see the notes after them.", "structure": {"cell": {"a": 8.65, "c": 12.531}, "sites": [["La", "4a", 0, 0, 0.25], ["Au", "16l", 0.1785, 0.6785, 0.1239], ["Zn", "4d", 0, 0.5, 0], ["Zn", "16k", 0.0633, 0.1973, 0], ["Zn", "16l", 0.1185, 0.6185, 0.3218]], "relaxed_in": "r²SCAN", "starting_structure": "a guess, made by putting other elements into another crystal's structure, and relaxing or resizing it with learned potentials"}, "values": {"sites": {"La": {"Vzz_1e21_V_per_m2": null}, "Au": {"Vzz_1e21_V_per_m2": -8.0, "asymmetry": 0.98, "isotope": "197Au", "quadrupole_coupling_size_MHz": 106, "highest_NQR_line_MHz": 60.9}, "Zn1": {"Vzz_1e21_V_per_m2": -1.82, "asymmetry": 0.91, "isotope": "67Zn", "quadrupole_coupling_size_MHz": 5.37, "highest_NQR_line_MHz": 1.44}, "Zn2": {"Vzz_1e21_V_per_m2": -2.32, "asymmetry": 0.61, "isotope": "67Zn", "quadrupole_coupling_size_MHz": 6.83, "highest_NQR_line_MHz": 1.93}, "Zn3": {"Vzz_1e21_V_per_m2": -1.06, "asymmetry": 0.6, "isotope": "67Zn", "quadrupole_coupling_size_MHz": 3.12, "highest_NQR_line_MHz": 0.883}}}, "ground_state": {"method": "r²SCAN", "program": "dft", "energy_above_hull_meV_per_atom": 0, "magnetic_order": "none"}, "notes_on_the_results": {"notes": ["In 10²¹ V/m², Vzz comes out as +0.26 (asymmetry 0.00) at La. That isn't given as a value, since it changes much with the k-points.", "At Au, a coarser mesh of k-points changes the gradient by 8%.", "By Löwdin's projections in the DFT code, Au's d orbitals hold 9.74 electrons, and dxy + dx²−y² − (dxz + dyz)/2 − dz² is +0.02, with z along the axis of Vzz. These counts move charge from anions to cations, so they compare only between sites with like neighbours, and to about 0.03 electron. A positive imbalance makes Vzz more positive, but uneven p orbitals, which aren't counted, often outweigh it.", "The gradient at Au is less sure than the known error says. Those of linear gold(I) were 11 to 38% too small, and those of square-planar gold(III) up to 1.9 mm/s off, most of all where the measured one is near zero.", "At Zn1, Zn2 and Zn3, a coarser mesh of k-points may change the gradient by up to a quarter, or by 0.04 × 10²¹ V/m² where it is small.", "Where the asymmetry is near 1, Vzz's sign and axis say little."]}, "run_times": {"this_property": ["r²SCAN single point with electric field gradients (28 atoms, 6×6×6 k-mesh): 1.8 min on 4 vCPUs (Intel Xeon).", "r²SCAN single point with electric field gradients on a coarser k-mesh as a check (28 atoms, 5×5×5 k-mesh): 70 s on 4 vCPUs (Intel Xeon).", "r²SCAN single point (28 atoms, 200 k-points): 28 s on 16 vCPUs (Intel Xeon).", "Together these used 19 vCPU-minutes."]}}